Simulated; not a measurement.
{"formula": "SrCoAsO6", "space_group": "P312", "property": "magnetic ground state among collinear orders", "method": {"name": "r²SCAN+U (U = 2.3 eV on Co)", "program": "dft", "known_error": "On oxides and halides with a U in our tests, it told rightly whether a magnet has a net moment or is an antiferromagnet in 158 of 184, missed measured ordered moments by 0.3 μB on average, and gave an order to 10 of 11 that really have none. Its competing phases and elements may have used any of our builds. Put on one zero, their energies agreed within 0.13 meV per atom in nine of ten, but about one magnetic run in fifty ended in another state."}, "notes": ["The moments are spins alone, and a site's is that within a sphere whose radius is about 0.4 of its atom's shortest bond.", "In our tests on oxides, the gap in r²SCAN with a U missed measured ones by 0.5 eV on average, and was about as often too wide as too narrow.", "The nearest spins form triangles, whose three spins can't all be opposed. So a non-collinear order, which this search leaves out, may be lower."], "caution": "Some of these results are doubtful; see the notes after them.", "values": {"magnetic_order": "antiferromagnetic", "kind_of_order_is_decided_in_this_method": true, "net_moment_μB_per_formula_unit": 0.0, "site_moments_μB": {"Co": [1.54, -1.54], "O": [0.04, -0.04]}, "list_of_orders": [{"order": "spins opposed in 2/3 of the Co–Co pairs at 4.87 Å and half at 5.41 Å", "energy_meV_per_magnetic_atom": -1.3}, {"order": "the ground state's order (spins opposed in 2/3 of the Co–Co pairs at 4.87 Å and none at 5.41 Å)", "energy_meV_per_magnetic_atom": -1.2}, {"order": "spins opposed in none of the Co–Co pairs at 4.87 Å and all at 5.41 Å", "energy_meV_per_magnetic_atom": -1.1}, {"order": "spins opposed in 1/3 of the Co–Co pairs at 4.87 Å and all at 5.41 Å", "energy_meV_per_magnetic_atom": -0.9}, {"order": "parallel spins", "energy_meV_per_magnetic_atom": 0}]}, "structure": {"cell": {"a": 4.875, "c": 5.413}, "sites": [["Sr", "1a", 0, 0, 0], ["Co", "1d", "1/3", "2/3", 0.5], ["As", "1f", "2/3", "1/3", 0.5], ["O", "6l", 0.3896, 0.0032, 0.3073]], "relaxed_in": "r²SCAN+U (U = 2.3 eV on Co)", "starting_structure": "a calculated one from the Alexandria database"}, "ground_state": {"method": "r²SCAN+U", "program": "dft", "energy_above_hull_meV_per_atom": 136}, "notes_on_the_results": {"notes": ["By their coarse meshes of k-points, the list's energies can be several meV off.", "Spins are opposed in 2/3 of the Co–Co pairs at 4.87 Å and in none at 5.41 Å. The spins form alternating (100) layers, 4.2 Å apart.", "This is the lowest state found from 13 collinear starts. The list's distances and energies, per Co, are from rougher runs with fewer k-points, on the structure relaxed from parallel spins. With the full k-points, and relaxed only where that promised a gain, this state lies 1.2 meV per Co below parallel spins. Relaxing this order promised next to no gain, so its structure is the one to which the parallel start relaxed. The order that is lowest in the list has no final run to set against this one, so the pattern of the opposed spins is in doubt. The list leaves out further states, from −0.8 up.", "The electrons with a U may settle in several states, and this is the lowest that a search found in this cell."]}}